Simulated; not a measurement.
{"formula": "Na2TiS3", "space_group": "C2/m", "property": "relaxed structure and formation energy", "method": {"name": "r²SCAN", "program": "dft", "known_error": "On compounds other than oxides and halides in our tests, it missed measured formation enthalpies by 0.06 eV per atom and volumes by 1.6% on average. Its competing phases and elements may have used any of our builds. Put on one zero, their energies agreed within 0.13 meV per atom in nine of ten, but about one magnetic run in fifty ended in another state."}, "notes": ["A learned potential took the relaxation's first steps, and DFT finished it. No distortion of lower symmetry was looked for, except any that an order of spins or orbitals brings, so the crystal may be unstable against one.", "The hull is built from a list of measured and predicted phases of these elements, in the same method. Most of those were relaxed by a learned potential and then loosely by DFT, which in a few left the potential's cell as it was.", "In our tests the cohesive energies of 22 transition metals missed by 0.4 eV per atom on average, and a compound carries its elements' errors in proportion.", "A label such as Na1 counts that element's sites, in the structure's order.", "The formation energy is relative to bcc Na, ω-Ti (lower in r²SCAN than its usual form) and orthorhombic S₈.", "The gap in r²SCAN is typically 20 to 30% too narrow, by our tests."], "structure": {"cell": {"a": 6.432, "b": 11.173, "c": 6.864, "beta": 108.69}, "sites": [["Na", "2a", 0, 0, 0], ["Na", "2d", 0, 0.5, 0.5], ["Na", "4g", 0, 0.3452, 0], ["Ti", "4h", 0, 0.1695, 0.5], ["S", "4i", 0.2012, 0, 0.7113], ["S", "8j", 0.2421, 0.1858, 0.2865]], "relaxed_in": "r²SCAN", "before_relaxation": {"source": "a calculated one from the Alexandria database", "space_group": "C2/m", "cell": {"a": 6.46, "b": 11.24, "c": 6.941, "beta": 108.7}, "sites": [["Na", "2a", 0, 0, 0], ["Na", "2d", 0, 0.5, 0.5], ["Na", "4g", 0, 0.3455, 0], ["Ti", "4h", 0, 0.17, 0.5], ["S", "4i", 0.1986, 0, 0.7097], ["S", "8j", 0.2415, 0.1869, 0.2877]]}}, "values": {"formation_energy_eV_per_atom": -1.505, "energy_above_hull_meV_per_atom": 0, "cohesive_energy_eV_per_atom": 4.12, "band_gap_eV": 1.35, "gap_is_direct": false, "least_direct_gap_eV": 1.52, "density_g_per_cm3": 2.7, "volume_Å3_per_atom": 19.47, "magnetic_order": "none", "dimensions_of_bonding": 3, "is_polar": false, "nearest_neighbours_Å": {"Ti–S": 2.44, "Na–S": 2.69}, "neighbours": {"Na1": "6 S (2 at 2.69 and 4 at 2.94 Å) [NaS₆ octahedron, angles 78 to 102°]", "Na2": "6 S (2 at 2.75 and 4 at 2.77 Å) [NaS₆ octahedron, angles 83 to 97°]", "Na3": "6 S (2 at 2.74, 2 at 2.86 and 2 at 2.97 Å) [NaS₆ octahedron, angles 76 to 106°]", "Ti": "6 S (2 at 2.44, 2 at 2.46 and 2 at 2.48 Å) [TiS₆ octahedron, angles 81 to 97°]", "S1": "2 Ti at 2.48 Å and 4 Na (1 at 2.69, 1 at 2.75 and 2 at 2.86 Å)", "S2": "2 Ti at 2.44 and 2.46 Å (97° apart) and 4 Na at 2.74 to 2.97 Å"}, "shortest_distances_of_other_pairs_Å": {"Na–Na": 3.46, "Ti–Ti": 3.68, "Na–Ti": 3.69}, "lowest_mixture_of_other_formulas": [{"formula": "Na4TiS4", "space_group": "P-1", "share_of_atoms": 0.667, "formation_energy_eV_per_atom": -1.463, "structure_is_by_analogy": true}, {"formula": "NaTi3S6", "space_group": "R-3", "share_of_atoms": 0.278, "formation_energy_eV_per_atom": -1.58, "structure_is_by_analogy": true}, {"formula": "NaTiS4", "space_group": "P2_1/c", "share_of_atoms": 0.056, "formation_energy_eV_per_atom": -1.131, "structure_is_by_analogy": true}], "energy_above_that_mixture_meV_per_atom": -27}, "notes_on_the_results": {"notes": ["Through their 6 S, Na1 and Na3 each share edges with 8 Na and 4 Ti, and corners with 2 Na (Na–S–Na 166 to 167°) and 4 Ti. Through its 6 S, Na2 shares edges with 6 Na and 6 Ti, and corners with 6 Na (Na–S–Na 166 to 167°). Through its 6 S, Ti shares edges with 9 Na and 3 Ti, and corners with 6 Na.", "Learned potentials relaxed some other structures of this formula and put them higher, and DFT didn't calculate them, so one may still be lower. The nearest are in space groups C2/c and Cmcm, and are estimated to lie about 35 and 40 meV per atom higher.", "The relaxed crystal is itself among the listed phases, one built by analogy with a form of Na₂ZrS₃.", "No moments survive from a start with parallel spins.", "The band gap is indirect, from Γ to a point near k = (0.46, 0.43, −0.23). The least direct gap lies at Γ. Here k is in the reciprocal axes of the conventional cell."]}, "run_times": {"relaxation_and_ground_state": ["The learned potential PET-MAD, first guess at the structure, which DFT may not use (12 atoms): 14 s on 4 vCPUs (Intel Xeon).", "r²SCAN single point, 2 runs (12 atoms): 15 s (36 k-points, spin-polarised) and 30 s (180 k-points) on 4 vCPUs (Intel Xeon).", "r²SCAN relaxation (12 atoms, 36 k-points, 5 steps): 29 s on 4 vCPUs (Intel Xeon).", "r²SCAN single point with band energies (12 atoms, 36 k-points, bands at 97 k-points): 10 s on 16 vCPUs (AMD EPYC).", "r²SCAN single point with band energies, 2 runs (12 atoms, 36 k-points): 16 s (bands at 20 k-points) and 17 s (bands at 15 k-points) on 4 vCPUs (Intel Xeon).", "Together these used 11 vCPU-minutes."]}}